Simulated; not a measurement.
{"formula": "SrPd2Ge", "space_group": "Pmmn", "property": "orbital make-up of the electronic states", "method": {"name": "r²SCAN, with Löwdin's projections of the states", "program": "our DFT code", "known_error": "In our tests on 61 crystals, our DFT code and VASP agreed within 0.05 eV on a centre and 1 point on a share nine times in ten, but another choice of orbitals often changes a share by 10 to 60% of itself, and typically moves a centre by 0.1 eV, or by 0.3 for an early metal's d and 0.7 for a metal's p."}, "notes": ["Our DFT code projects the states on free atoms' orbitals, made orthogonal by Löwdin's method, and our own script averages over energy, so counts and shares are approximate.", "A shell's centre is the mean energy of the middle 80% of its filled states, over all its element's atoms, and its marks are the means around their 10% and 90% points. Its count includes its share of the bonds, so a formally empty shell has one too.", "Energies are from the Fermi level, and states are counted down to −12 eV, or −17 for Ge 4s and Ge 4p. A shell may have gaps between its marks, so its centre is a mean and needn't be a level. Weight in a distant band can pull a mark far out, and the centre too.", "Densities of states are of both spins, and are converged to about 5%, except beside narrow peaks and in dips. Those at the Fermi level are averaged over about 0.1 eV, so beside a steep edge they take in its tail.", "The rest of the states lies in shells that aren't named, such as most elements' outer s, or in no orbital, as between the atoms. Most metals' empty p shells aren't projected on, so their neighbours' counts and shares take in part of that weight.", "The empty d shell of Sr is projected on for the shares, and not for the counts.", "The d shell of Sr is wide enough to take in part of the neighbours' states, so its weight at the Fermi level can be too high."], "structure": {"origin_choice": 2, "cell": {"a": 4.374, "b": 6.926, "c": 5.772}, "sites": [["Sr", "2a", 0.25, 0.25, 0.1373], ["Pd", "4e", 0.25, 0.0538, 0.6287], ["Ge", "2b", 0.25, 0.75, 0.3763]], "relaxed_in": "r²SCAN", "starting_structure": "a calculated one from the Alexandria database"}, "values": {"filled_shells": {"Pd 4d": {"electrons_per_atom": 9.4, "centre_eV": -3.36, "lower_mark_eV": -5.0, "upper_mark_eV": -2.0}, "Ge 4s": {"electrons_per_atom": 1.5, "centre_eV": -9.07, "lower_mark_eV": -10.0, "upper_mark_eV": -3.0}, "Ge 4p": {"electrons_per_atom": 3.2, "centre_eV": -3.21, "lower_mark_eV": -5.5, "upper_mark_eV": -0.6}}, "states_at_the_fermi_level_per_eV_per_atom": 0.41, "mean_states_per_eV_per_atom_in_ranges_from_the_fermi_level": {"−1.5 to 0 eV": 0.37, "−0.3 to 0 eV": 0.3, "0 to 0.3 eV": 0.48, "0 to 1.5 eV": 0.5}, "shares_at_the_fermi_level_percent": {"Ge 4p": 36, "Pd 4d": 31, "Sr 4d": 14, "Ge 4s": 3, "the rest": 16}, "states_at_the_fermi_level_per_eV_per_atom_of_its_element": {"Sr 4d": 0.24, "Pd 4d": 0.25, "Ge 4s": 0.045, "Ge 4p": 0.59}}, "ground_state": {"method": "r²SCAN", "program": "our DFT code", "energy_above_hull_meV_per_atom": 18, "magnetic_order": "none"}, "notes_on_the_results": {"notes": ["Within 1.5 eV of the Fermi level the density of states, per eV and atom and averaged over about 0.1 eV, is highest (0.67) at +1.35 eV. Within 1.5 eV of the Fermi level it is lowest (0.25) at −0.35 eV.", "The remaining notes are on the crystal's structure and ground state.", "Another structure of this formula, one from Alexandria in space group Pnma, lies 12 meV per atom below the crystal."]}, "run_times": {"this_property": ["Our DFT code, r²SCAN single point with density of states, 2 runs (8 atoms, 240 k-points, 1,800-point k-mesh for the density of states): 22 to 30 s each on 16 vCPUs.", "Of these, the runs added for the analysis of the shells (methods run: r²SCAN) used 5.9 vCPU-minutes.", "Of these, the runs added for the analysis of the Fermi level (methods run: r²SCAN) used 8.0 vCPU-minutes.", "A calculation may also rest on runs that weren't added for it."]}}